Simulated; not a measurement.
{"formula": "K3La2YSe6", "space_group": "C2/m", "property": "electric field gradients and quadrupole couplings", "method": {"name": "r²SCAN+rVV10", "program": "dft", "known_error": "In our tests on 74 crystals, 83 quadrupole couplings of various elements lay typically 10% from the measured ones, and within 25% four times in five, though small ones can be far off."}, "notes": ["The gradients are for atoms at rest. Vzz is the tensor's principal value of largest size. A coupling is the size of eQVzz/h, for the isotope's tabulated quadrupole moment Q (Stone, IAEA, INDC(NDS)-0833, 2021). A site's number counts its element's sites in the structure's order.", "The remaining notes are on the crystal's structure and ground state.", "The gap in r²SCAN+rVV10 is typically 20 to 30% too narrow, by our tests."], "values": {"sites": {"K1": {"Vzz_1e21_V_per_m2": -1.24, "asymmetry": 0.35, "isotope": "39K", "quadrupole_coupling_size_MHz": 1.81, "highest_NQR_line_MHz": 0.925}, "K2": {"Vzz_1e21_V_per_m2": -1.11, "asymmetry": 0.06, "isotope": "39K", "quadrupole_coupling_size_MHz": 1.63, "highest_NQR_line_MHz": 0.813}, "La": {"Vzz_1e21_V_per_m2": 4.31, "asymmetry": 0.01, "Vzz_axis": "at 57° to its shortest bond (to Se)", "isotope": "139La", "quadrupole_coupling_size_MHz": 21.4, "highest_NQR_line_MHz": 4.6}, "Y": {"Vzz_1e21_V_per_m2": 0.88, "asymmetry": 0.08}, "Se1": {"Vzz_1e21_V_per_m2": 2.51, "asymmetry": 0.19}, "Se2": {"Vzz_1e21_V_per_m2": 2.49, "asymmetry": 0.23}}}, "structure": {"cell": {"a": 7.512, "b": 13.01, "c": 7.953, "beta": 108.38}, "sites": [["K", "2a", 0, 0, 0], ["K", "4g", 0, 0.3315, 0], ["La", "4h", 0, 0.1665, 0.5], ["Y", "2d", 0, 0.5, 0.5], ["Se", "4i", 0.2495, 0, 0.7131], ["Se", "8j", 0.2319, 0.3391, 0.713]], "relaxed_in": "r²SCAN+rVV10", "starting_structure": "a calculated one from the Alexandria database"}, "ground_state": {"method": "r²SCAN+rVV10", "program": "dft", "energy_above_hull_meV_per_atom": 6, "magnetic_order": "none"}, "run_times": {"this_property": ["r²SCAN+rVV10 single point with electric field gradients (12 atoms, 5×5×5 k-mesh): 25 s on 16 vCPUs (Intel Xeon)."]}}